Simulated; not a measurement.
{"formula": "CaPdIn2", "space_group": "Cmcm", "property": "dilute substitutional solute", "of": {"solute": "Rh"}, "method": {"name": "r²SCAN supercell, relaxed in a fixed cell and corrected for its strain", "program": "dft", "known_error": "In pure non-magnetic metals, plain r²SCAN missed 22 measured heats of solution by 0.13 eV on average and up to 0.5, 32 changes of volume by 0.6 Å³ and up to 3.8, with transition metals' the worst, and 18 bindings with a vacancy by 0.07 eV and up to 0.2, and all three heats at saturation were 0.3 to 0.7 eV too high; no compound was checked."}, "notes": ["One atom of Rh took the place of one of Pd or In or Ca in a supercell of 48 atoms that repeats every 10.4 Å, and the atoms were relaxed in the fixed cell. Each of three unlike sites was calculated."], "caution": "Some of these results are doubtful; see the notes after them.", "values": {"replaces": "Pd", "heat_of_solution_from_its_element_eV": -0.78, "chemical_potential_of_the_replaced_atom_for_that_heat_from_its_element_eV": -1.08, "heat_of_solution_at_saturation_eV": -0.03, "change_of_volume_Å3_per_solute_atom": -1.4}, "structure": {"cell": {"a": 4.471, "b": 10.432, "c": 7.799}, "sites": [["Ca", "4c", 0, 0.0659, 0.25], ["Pd", "4c", 0, 0.7836, 0.25], ["In", "8f", 0, 0.3548, 0.0532]], "relaxed_in": "r²SCAN", "starting_structure": "a calculated one from the Materials Project"}, "ground_state": {"method": "r²SCAN", "program": "dft", "energy_above_hull_meV_per_atom": 0, "magnetic_order": "none"}, "notes_on_the_results": {"notes": ["Its heat of solution on Pd is −0.78 eV, counted from fcc Rh (space group Fm-3m), so dissolving it gives off heat. That is for the growth of the host that favours the solute most, with a chemical potential, counted from the element at 0 K, of −1.08 eV for Pd, in equilibrium with solid CaIn₂ from the Materials Project. The heat would be 0.47 eV on In and 1.10 eV on Ca, in the growth that favours each. So those differences needn't be site preferences. The Rh prefers the site of Pd to that of In by 1.25 eV where the host is grown poorest in Pd, the site of Pd to that of In by 0.84 eV where it is poorest in In, and the site of Pd to that of In by 1.60 eV where it is poorest in Ca. At saturation the heat on Pd is −0.03 eV, with chemical potentials, counted from the elements at 0 K, of −0.75 eV for Rh and −1.08 eV for Pd, in equilibrium with solid CaRhIn₂ from the Materials Project. With little or no cost even then, it may dissolve far beyond the dilute limit, or form a compound that isn't listed.", "With the Rh on Pd, relaxing moves the nearest atoms: 6 In by 0.03 Å inwards; 3 Ca by 0.04 Å inwards on average. The Rh stays on the site, and as nearest neighbours has 6 In at 2.75 to 2.78 Å and 3 Ca at 2.88 to 3.16 Å. By the cell's stress and the host's bulk modulus, each atom of Rh would shrink the crystal by 1.4 Å³, or 6% of a mean atom's volume. The Rh has next to no moment.", "On In the Rh would change the volume by −10.2 Å³, and has 3 Pd at 2.87 Å, 4 In at 2.86 to 3.17 Å and 5 Ca at 3.19 to 3.40 Å. On Ca it would change the volume by −7.8 Å³, ends 1.32 Å off the site, and has 5 In at 2.68 to 3.02 Å, 1 Ca at 2.87 Å and 2 Pd at 3.04 to 3.16 Å.", "No site between the atoms was calculated. Each cell was relaxed again after the Rh had been pushed 0.3 Å off its place, so that no symmetry could hold it. That lowered the cell's energy by 0.43 eV for the lone Rh on Ca, and the results above are for that form. A lower form may still have been missed. Zero-point motion and the entropy of vibrations are left out."]}, "run_times": {"this_property": ["Choice of a supercell: 2 s on 16 vCPUs (AMD EPYC).", "r²SCAN single point, 11 runs: from 33 s (8 atoms, 864 k-points) to 4.5 min (48 atoms, 144 k-points) on 16 vCPUs (AMD EPYC), summing to 16 min.", "r²SCAN relaxation in a fixed cell, 10 runs (48 atoms, 16 k-points): from 28 s (4 steps) to 1.7 min (10 steps) on 16 vCPUs (AMD EPYC), summing to 8.6 min.", "Together these used 6.7 vCPU-hours.", "Its runs, timed or not, include those on the perfect crystal, but not any shared ones behind its elements' energies and its competing phases."]}}